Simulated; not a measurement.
{"formula": "CrRu5Al4", "space_group": "P4/mmm", "property": "altermagnetism and spin splitting", "method": {"name": "r²SCAN", "program": "dft", "known_error": "Its classing of a given order agreed with a second analysis for all 137 antiferromagnets in our tests, so it is as sure as the calculated order and structure."}, "notes": ["The remaining notes are on the crystal's structure and ground state.", "r²SCAN puts the magnetic metals Cr, Fe and Co too low in energy beside many of their compounds, so one that has been made can seem unstable, most of all where that element is among its competing phases.", "r²SCAN can give a metal moments that are too large, or that the real one lacks, and can choose the wrong order."], "values": {"is_altermagnet": false, "largest_spin_moment_within_a_sphere_μB": 1.91}, "structure": {"cell": {"a": 2.97, "c": 14.965}, "sites": [["Cr", "1a", 0, 0, 0], ["Ru", "1d", 0.5, 0.5, 0.5], ["Ru", "2h", 0.5, 0.5, 0.0985], ["Ru", "2h", 0.5, 0.5, 0.299], ["Al", "2g", 0, 0, 0.202], ["Al", "2g", 0, 0, 0.4005]], "relaxed_in": "r²SCAN", "starting_structure": "a calculated one from the Alexandria database"}, "ground_state": {"method": "r²SCAN", "program": "dft", "energy_above_hull_meV_per_atom": 9, "magnetic_order": "antiferromagnetic"}, "notes_on_the_results": {"notes": ["In the calculated order, spins are parallel out to 14.85 Å, and opposed in all of the Cr–Cr pairs at 14.97 Å and in none at 15.14 Å. The real crystal's pattern can be another.", "It isn't an altermagnet, since a translation takes one spin's atoms to the other's, which makes the two spins' bands the same at every k-point. None of the orders that were searched is one."]}}